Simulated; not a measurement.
{"formula": "HfAu2Zn3", "space_group": "P6/mmm", "property": "Bader charges", "method": {"name": "r²SCAN, with Bader's analysis of the density", "program": "our DFT code", "known_error": "In our tests on over 100 crystals, our DFT code's and VASP's mean charges of an element differed by 0.01 e in the median, and by about 0.3 e at most, in perchlorates, where our DFT code's match a calculation with all the electrons."}, "notes": ["A Bader charge is not an oxidation state: in a salt it's usually smaller, and in an alloy it also counts how the atoms share the space.", "Our own script averages the atoms' charges, and gives any maximum of the density on a bond between two like atoms of a non-metal or metalloid to those atoms.", "Electrons between the atoms, as in an electride, count as an atom's unless the density has a maximum there.", "The values leave out spin–orbit coupling."], "values": {"mean_charges_e": {"Hf": 1.7, "Au": -1.06, "Zn": 0.14}, "mean_basin_volumes_Å3": {"Hf": 16.5, "Au": 20.7, "Zn": 14.0}}, "structure": {"cell": {"a": 5.1, "c": 4.432}, "sites": [["Hf", "1a", 0, 0, 0], ["Au", "2c", "1/3", "2/3", 0], ["Zn", "3g", 0.5, 0, 0.5]], "relaxed_in": "r²SCAN", "starting_structure": "a calculated one from the Alexandria database"}, "ground_state": {"method": "r²SCAN", "program": "our DFT code", "energy_above_hull_meV_per_atom": 77, "magnetic_order": "none"}, "run_times": {"this_property": ["Our DFT code, r²SCAN single point with Bader charges (6 atoms, 1,100 k-points): 35 s on 4 vCPUs (Intel Xeon)."]}}